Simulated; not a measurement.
{"formula": "LaAg5Se4", "space_group": "Immm", "property": "electronic permittivity and Born charges", "method": {"name": "HSE06 perturbation theory, with the ions held, on the structure from r²SCAN", "program": "dft", "known_error": "In our tests of HSE06 on 19 crystals without moments, the electronic permittivity was typically 2% from the measured one, and at worst 35% too low."}, "notes": ["HSE06, or a U, can also open a gap in a crystal that is really a metal, and an insulator's response then doesn't apply to it.", "The structure's stability wasn't tested in HSE06.", "The remaining notes are on the crystal's structure and ground state.", "r²SCAN puts Cu's and Ag's filled d levels too high, so such a compound's gap is typically 0.6 to 1.1 eV too narrow, and can close."], "caution": "Some of these results are doubtful; see the notes after them.", "structure": {"cell": {"a": 4.337, "b": 7.828, "c": 14.386}, "sites": [["Ag", "2a", 0, 0, 0], ["Ag", "8l", 0, 0.2132, 0.3174], ["La", "2d", 0.5, 0, 0.5], ["Se", "4h", 0, 0.271, 0.5], ["Se", "4j", 0.5, 0, 0.2866]], "relaxed_in": "r²SCAN", "starting_structure": "a calculated one from the Alexandria database"}, "values": {"electronic_permittivity": null, "refractive_index": null, "principal_refractive_indices": null, "birefringence": null, "reflectance_below_the_gap": null, "electronic_polarisability_Å3_per_formula_unit": null, "electronic_permittivity_tensor": null, "born_charges_e": null}, "ground_state": {"method": "r²SCAN", "program": "dft", "energy_above_hull_meV_per_atom": 52, "magnetic_order": "none"}, "notes_on_the_results": {"notes": ["The numbers that follow are only as calculated, and are too unsure to count as results. The response to a field didn't converge with the k-points of our usual mesh, and no finer one was run.", "Electronic permittivity ε∞, with the ions held: 9.21 along a, 8.73 along b and 7.37 along c, with a mean of 8.44. Well below the gap and above the vibrations, the mean gives a refractive index of 2.904, and the birefringence is 0.320.", "Born charges in e, as means over directions: Ag1 +1.38 (principal values +0.30, +1.86 and +1.99), Ag2 +1.41 (principal values +1.06, +1.58 and +1.60), La +3.88 (principal values +2.94, +4.23 and +4.46), Se1 −2.52 (principal values −3.13, −2.49 and −1.94), Se2 −2.93 (principal values −3.26, −2.89 and −2.65).", "The crystal has no gap in r²SCAN, and a separate run found one of 0.43 eV in HSE06.", "Where the gap without exact exchange is narrow or closed, as it is here, HSE06's electronic permittivity can be far off."]}, "run_times": {"this_property": ["HSE06 single point (10 atoms, 45 k-points): 31 s on 16 vCPUs (Intel Xeon).", "HSE06 DFPT permittivity and Born charges with their ground state (10 atoms, 45 k-points): 20 min on 32 vCPUs (Intel Xeon).", "Together these used 11 vCPU-hours."]}}